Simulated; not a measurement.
{"formula": "Ba2SeS", "space_group": "R-3m", "property": "band gap", "method": {"name": "HSE06, without phonons or spin–orbit coupling, but for the values that name the coupling", "program": "dft", "known_error": "In our tests on 150 semiconductors to which it gave 1 to 4 eV, HSE06 missed the measured gap by 0.3 eV on average, and was up to about 1 eV too narrow in ionic ones."}, "notes": ["The change that spin–orbit coupling makes to the gap is from HSE06 made self-consistent with it.", "In our tests on 16 gaps under 4 eV, HSE06 with the coupling was 0.2 eV narrower than measured on average, and it can be 1 eV narrower in an ionic crystal.", "Coordinates of k are in the reciprocal axes of the conventional cell."], "values": {"band_gap_eV": 2.9, "gap_type": "indirect", "valence_top_at": "Γ", "conduction_bottom_at": "zone-boundary point k = (0, 0.5, 1)", "least_direct_gap_eV": 3.1, "least_direct_gap_at": "zone-boundary point k = (0, 0.5, 1)", "band_gap_with_spin_orbit_eV": 2.78, "least_direct_gap_with_spin_orbit_eV": 2.98}, "structure": {"cell": {"a": 4.595, "c": 22.526}, "sites": [["Ba", "6c", 0, 0, 0.2473], ["Se", "3a", 0, 0, 0], ["S", "3b", 0, 0, 0.5]], "relaxed_in": "r²SCAN+rVV10", "starting_structure": "a calculated one from the Alexandria database"}, "ground_state": {"method": "r²SCAN+rVV10", "program": "dft", "energy_above_hull_meV_per_atom": 4, "band_gap_eV": 2.36, "magnetic_order": "none"}, "run_times": {"this_property": ["HSE06 single point with band energies (4 atoms, 64 k-points, bands at 1 k-point): 11 s on 16 vCPUs (AMD EPYC).", "r²SCAN+SOC single point with band energies (4 atoms, 49 k-points, with a search for the band edges over many further k-points): 9 s on 16 vCPUs (AMD EPYC).", "HSE06+SOC single point (4 atoms, 64 k-points): 33 s on 16 vCPUs (AMD EPYC).", "r²SCAN single point, 2 runs (4 atoms): 4 s (64 k-points) and 5 s (256 k-points) on 4 vCPUs (AMD EPYC).", "r²SCAN single point with band energies, 2 runs (4 atoms, 64 k-points): 5 s (bands at 9 k-points) and 6 s (bands at 48 k-points) on 4 vCPUs (AMD EPYC).", "Together these used 15 vCPU-minutes."]}}